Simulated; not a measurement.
{"formula": "PtSi", "space_group": "Pnma", "property": "Seebeck coefficient against doping and temperature", "of": {"carriers": "electrons"}, "method": {"name": "Boltzmann equation at a constant relaxation time, on HSE06's bands with spin–orbit coupling, as our own script fitted them to its levels and r²SCAN's", "program": "The DFT code and BoltzTraP2 26.3.1", "known_error": "In our tests on five undoped semimetals at 300 K, it had the wrong sign in two, and missed the measured coefficients by 8 to 79 μV/K, while it gave another, Fe₂VAl, a false gap of about 1 eV. In later tests with the DFT code on ScAs and WSi₂, whose bands overlap by over 1 eV, it had the right signs, and missed their small coefficients by up to 7 μV/K. Our only test on a doped crystal whose bands overlap by over 0.1 eV in r²SCAN was Cu₃SbSe₄, which is really a semiconductor, and there it missed measured coefficients by up to 370 μV/K."}, "notes": ["Each mass is that of one parabolic band with as many electrons and the same conductivity or Seebeck coefficient. Those are of the electrons alone, and count the undoped crystal's own among them.", "The values without an axis are for grains of all orientations side by side.", "While one sign of carrier conducts, the coefficient depends on how the relaxation time changes with energy, and not on its length. The second set of values has scattering in proportion to the density of states, which in doped crystals missed measurements by more, nearly always falling short, and sometimes had the wrong sign. Among undoped semimetals it had the measured sign in CoSi, NbP, NbAs, TaAs and ScAs, but on r²SCAN's bands not in Fe₂VAl.", "Doping only moves the Fermi level in the static crystal's bands, which is crude at 10²¹ per cm³. Phonon drag and polarons are left out, and whether the crystal can be so doped or so heated isn't calculated."], "caution": "Some of these results are doubtful; see the notes after them.", "values": {"seebeck_coefficient_microvolt_per_K": null}, "structure": {"cell": {"a": 5.616, "b": 3.61, "c": 5.95}, "sites": [["Pt", "4c", 0.0069, 0.25, 0.1938], ["Si", "4c", 0.3223, 0.25, 0.9176]], "relaxed_in": "r²SCAN", "starting_structure": "a measured one from the Crystallography Open Database"}, "ground_state": {"method": "r²SCAN", "program": "dft", "energy_above_hull_meV_per_atom": 0, "magnetic_order": "none"}, "notes_on_the_results": {"notes": ["The interpolation misses further points by about 17 meV, which is more than our check allows. So the figures are only a guide, and aren't counted as this crystal's values.", "The bands are r²SCAN's, corrected by a fit to HSE06's own levels at 58 k-points. Near the edges the fit misses a point that is left out of it by about 13 meV, on average.", "The bands have an overlap of 1.96 eV, against an overlap of 1.66 eV in r²SCAN with spin–orbit coupling. A narrow gap or an overlap can change much with the method, and these results with it. HSE06 was made self-consistent on a thin k-mesh, which can widen a narrow gap by about 0.05 eV.", "Within 0.3 eV of their bottom, the conduction bands have minima at a point near k = (0, 0.38, 0) (2 valleys). Here k is in the reciprocal axes of the conventional cell. Valleys with a barrier of under 15 meV between them count as one.", "BoltzTraP2 interpolated the bands from 838 k-points that symmetry leaves distinct, and misses further points in and around the overlap by about 17 meV.", "If the real crystal has a gap, even HSE06 may leave it too narrow or closed, since the structure was relaxed without one, which can move the bonds that set it.", "The undoped crystal's own electrons and holes change the coefficient by 10 μV/K or more up to 10²¹ per cm³ at 300 K, up to 10²¹ at 600 K and up to 10²¹ at 900 K, and the second set's often at heavier doping and lower temperature too. Those values hang on the overlap, and on giving electrons and holes the same relaxation time.", "The undoped values hang on the overlap, and the coefficient above all on the assumption that electrons and holes have the same relaxation time.", "The highest power factor is sought among the dopings of 10¹⁷ to 10²¹ per cm³ that give the coefficient the carriers' own sign, and leave the Fermi level within 0.5 eV of the overlap. At 300, 600 and 900 K it is still rising at one of those limits. At 300, 600 and 900 K its coefficient is under 100 μV/K in size, so the carriers' own conduction of heat would leave a poor thermoelectric."]}, "run_times": {"this_property": ["r²SCAN+SOC single point with band energies, 11 runs (8 atoms, 400 k-points): from 10 s (bands at 12 k-points) to 25 s (bands at 147 k-points) on 16 vCPUs (AMD EPYC), summing to 3.2 min.", "Gaussian-process model of a hybrid's correction to the bands, 4 runs: 1 s each on 4 vCPUs (Intel Xeon), summing to 4 s.", "HSE06+SOC single point with band energies, 3 runs (8 atoms, 45 k-points, light settings): from 3.6 min (bands at 14 k-points) to 4.8 min (bands at 18 k-points) on 16 vCPUs (AMD EPYC), summing to 12 min.", "BoltzTraP2, band interpolation and Boltzmann transport (8 atoms, 10 bands, 838 irreducible k-points): 32 s on 4 vCPUs (Intel Xeon).", "BoltzTraP2, band interpolation and search for valleys (8 atoms, 10 bands, 838 irreducible k-points): 27 s on 4 vCPUs (Intel Xeon).", "Together these used 4.2 vCPU-hours."]}}